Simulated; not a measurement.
{"formula": "Li2V(CO3)2", "space_group": "P2_1/c", "property": "refractive index and optical absorption", "method": {"name": "r²SCAN+U by independent particles, moved to HSE06's gap, without excitons, local fields, phonons or spin–orbit coupling", "program": "dft", "known_error": "We have no test on magnets, and in our tests on 54 other crystals with direct gaps over 1.2 eV, it missed the refractive index measured below the gap by 3% on average."}, "notes": ["In a magnet one shift for all transitions is crude, and those within an ion's own shell, which colour many such crystals, are missing.", "The onsets share the error of HSE06's gap. In our tests on seven magnetic oxides of Ti or V, HSE06's gap was 0.9 to 2.2 eV wider than the measured one.", "Coordinates of k are in the reciprocal axes of the conventional cell.", "The remaining notes are on the crystal's structure and ground state.", "In our tests on oxides, the gap in r²SCAN with a U missed measured ones by 0.5 eV on average, and was about as often too wide as too narrow.", "r²SCAN+U can choose the wrong magnetic order, or give one to a crystal that really has none."], "caution": "The crystal's structure or ground state is in some doubt; see the notes after the results.", "values": {"refractive_index_at_long_wavelengths": 1.67, "electronic_permittivity": 2.8, "refractive_index_at_589_nm": 1.7, "refractive_index_at_589_nm_by_polarisation": {"along b": 1.6, "at 12° from c": 1.72, "at 17° from a": 1.77}, "birefringence_at_long_wavelengths": 0.154, "birefringence_at_589_nm": 0.165, "abbe_number": 36, "onset_of_direct_absorption_at_1_per_μm_eV": 4.18, "onset_above_band_gap_eV": 0.06, "onset_of_direct_absorption_at_10_per_μm_eV": 4.47, "direct_absorption_at_589_nm_per_μm": 0, "efficiency_of_an_ideal_solar_cell_0.5_μm_thick_by_direct_absorption_percent": 0.0}, "structure": {"cell": {"a": 4.845, "b": 5.737, "c": 9.279, "beta": 119.17}, "sites": [["Li", "4e", 0.318, 0.242, 0.7991], ["V", "2a", 0, 0, 0], ["C", "4e", 0.3689, 0.7889, 0.3649], ["O", "4e", 0.1105, 0.7458, 0.3644], ["O", "4e", 0.3665, 0.5996, 0.7424], ["O", "4e", 0.3652, 0.2268, 0.013]], "relaxed_in": "r²SCAN+U (U = 1 eV on V)", "starting_structure": "a calculated one from the Materials Project"}, "ground_state": {"method": "r²SCAN+U", "program": "dft", "energy_above_hull_meV_per_atom": 65, "magnetic_order": "antiferromagnetic"}, "notes_on_the_results": {"notes": ["Every transition is moved up by 1.07 eV, which makes the least direct gap 4.13 eV, as in HSE06. That is also its band gap, to within 0.02 eV.", "The transition across r²SCAN+U's least direct gap, at the zone-boundary point k = (0.5, 0.5, −0.5), is forbidden or nearly so: its Kane energy 2|p|²/m is under 0.01 eV. No transition at that point up to 3.0 eV higher has a mean Kane energy of 1 eV.", "Some polarisation reaches 1 per μm at 4.15 eV, and at 4.42 eV all of them do, a spread of 0.27 eV. The first polarisation lies at 24° from a and the last at 57° from c, 86° apart.", "Up to 11 eV, the mean ε₂, smoothed by 0.1 eV, has peaks of 1.4 at 4.9 eV and 4.4 at 9.0 eV.", "The remaining notes are on the crystal's structure and ground state.", "The crystal's relaxation moved far from the starting structure.", "Another structure of this formula, one from the Materials Project in space group R-3, lies 5 meV per atom below the crystal."]}, "run_times": {"this_property": ["HSE06 single point with band energies (22 atoms, 24 k-points, bands at 6 k-points, spin-polarised): 42 s on 16 vCPUs (Intel Xeon).", "r²SCAN+U single point with independent-particle optics (22 atoms, 180 k-points, 90-point k-mesh for the optics, 128 bands, k·p interpolation between the k-points, spin-polarised): 60 s on 16 vCPUs (Intel Xeon).", "r²SCAN+U single point with independent-particle optics (22 atoms, 180 k-points, 1 k-point for the optics, 42 empty bands, spin-polarised): 56 s on 16 vCPUs (Intel Xeon).", "Together these used 42 vCPU-minutes."]}}